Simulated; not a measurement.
{"formula": "Cu2ZnSe3", "space_group": "Cc", "property": "band gap", "method": {"name": "HSE06, without phonons or spin–orbit coupling", "program": "dft", "known_error": "In our tests HSE06 closed several narrow gaps, of up to 0.3 eV, and an optical one of 0.75 eV. A zero can also be false where the real crystal has a lower symmetry."}, "notes": ["The calculation keeps the crystal's symmetry, so it could miss a gap that needs orbitals or charges to order, or atoms to pair."], "values": {"band_gap_eV": 0.0}, "structure": {"cell": {"a": 6.783, "b": 11.681, "c": 6.752, "beta": 109.77}, "sites": [["Cu", "4a", 0, 0.0824, 0], ["Cu", "4a", 0.0047, 0.248, 0.5013], ["Zn", "4a", 0.0024, 0.4148, 0.0016], ["Se", "4a", 0.3722, 0.0871, 0.1191], ["Se", "4a", 0.3742, 0.2555, 0.6293], ["Se", "4a", 0.3847, 0.4172, 0.129]], "relaxed_in": "r²SCAN", "starting_structure": "a calculated one from the Alexandria database"}, "ground_state": {"method": "r²SCAN", "program": "dft", "energy_above_hull_meV_per_atom": 44, "band_gap_eV": 0.0, "magnetic_order": "none"}, "run_times": {"this_property": ["HSE06 single point with band energies (12 atoms, 4×4×4 k-mesh, bands at 8 k-points): 2.2 min on 16 vCPUs (Intel Xeon).", "HSE06 single point (12 atoms, 4×4×4 k-mesh): 63 s on 16 vCPUs (Intel Xeon).", "Together these used 51 vCPU-minutes."]}}